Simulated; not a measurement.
{"material": "amorphous HfAl₂O₅", "defect": "Ti in place of Hf", "method": "These results are calculated by density functional theory, in the hybrid HSE06 unless a key names another functional. The film is modelled by 6 periodic cells, with no surface, which were chosen from 8 for a low energy and a wide gap. First the learned potential PET-MAD-S 1.6 quenched them from the melt at about 70 K/ps, with springs to keep hot anions from pairing. r²SCAN then aged each by keeping whichever of over 100 local disturbances lowered it, and r²SCAN+rVV10 relaxed it to zero stress. Plain r²SCAN then relaxed its atoms once more. Each site is a random Hf atom of a cell. The film only relaxes about the defect, and isn't melted or annealed with it, so an impurity that was there during growth may be bonded otherwise. Our plane-wave PAW DFT code relaxed each charge at fixed volume and spin, first in r²SCAN (500 eV) from distorted starts and from the neighbouring charges' structures, and then in HSE06 (450 eV) from the best of those, at the k-point (¼, ¼, ¼), with Γ too for the band edges. Spin–orbit coupling and zero-point motion are left out. Charged cells have Kumagai and Oba's correction, and vertical levels that of Gake et al., both in our own code, with the film's dielectric constants from perturbation theory in r²SCAN, at Γ in one to three of its cells.", "known_error": "In our tests, mostly on vacancies, H and main-group guests in oxides and nitrides, a site's thermodynamic level in HSE06 moved by 0.05 eV in VASP at the same structures (root mean square), by 0.2 in a cell four times as large, and by 0.2 with 60% more starts, which moved a mean of six sites by 0.1. Most hardly moved, and a few by 1 eV or more. Those starts moved HSE06's vertical levels by 0.4 eV, and formation energies in both HSE06 and r²SCAN by 0.2, apart from two sites in Si₃N₄. Where we compared them, HSE06's gaps of such cells lay from about 1.5 eV under measured ones (SiO₂ and AlN) to about 1 over (Nb₂O₅), so whether a level near an edge is in a real film's gap isn't settled.", "check_against_measurements": "In HSE06, eleven vertical levels in amorphous oxides were 0.9 eV from measured absorption, photoemission and detrapping energies (root mean square), which misses our bar of 0.6, though an absorption also has the attraction that these leave out. The error in a change was 1.2 eV, against 2.1 for predicting none. HSE06's thermodynamic levels in two silicate glasses failed against redox potentials in melts: under 80% of pairs were in order, and changes were worse than predicting none. A melt compensates each charge and these cells don't, and the errors follow the defect's charge, by about 1 eV for each unit.", "definitions": "A level is the Fermi level at which two relaxed charges are equal in energy, whatever barrier lies between them. A vertical level keeps the atoms of its first charge, and has no attraction between electron and hole. Each method's edges are its own highest filled and lowest empty levels of the same cell with nothing added. They can be tail states, and they and the film's own traps can lie on the miscoordinated atoms that a fast quench leaves. U is the level at which a charge gains an electron less that at which it loses one. It is given only at sites where every carrier is on or beside the defect, and the spin on the Ti changes in both steps with no bond between anions made or broken, so its mean needn't be the difference of the mean levels. A carrier counts as spread if under about half of it lies in a sphere of 15 atoms' volume. So small a cell can't hold a shallow, hydrogen-like state. A state with no unpaired electron is spin-restricted. Each method has its own state of each charge, which is the lowest that it found, except that one with a spread carrier has to be 0.7 eV lower to count, and one with a carrier trapped elsewhere 0.5 eV. Charges that weren't tried can be lower, as the film itself can trap further carriers. A bond is any contact within 0.45 Å of the covalent radii's sum that no third atom bridges at over 80°. Formation energies have the Fermi level at the method's own valence edge, and exchange atoms with ω-Ti and hcp Hf. They leave out what the glass itself gained, where undoing the defect shows a gain. If the Ti held all the change, its formal valence would be the charge plus 4. An atom's spin or share is that in its Voronoi cell.", "charges_tried": ["+1", "0", "−1", "−2"], "site": "2 of 6", "place_angstrom": [0.55, 10.45, 7.16], "bonds_of_the_Hf_that_was_there_in_r2scan": "O at 2.08, O at 2.09, O at 2.10, O at 2.11, O at 2.16, O at 2.17, O at 2.25 Å", "the_host_cells_atoms_by_number_of_bonds_in_r2scan": {"Al": {"4": 13, "5": 8, "6": 7}, "Hf": {"6": 6, "7": 7, "8": 1}, "O": {"2": 2, "3": 49, "4": 19}}, "structure_before_relaxing_made_from_the_r2scan_host": {"lattice_angstrom": [[10.732, -0.236, -0.228], [-0.23, 10.615, 0.02], [-0.227, 0.023, 10.949]], "positions_angstrom": {"Al1": [4.7, 9.43, 9.65], "Al2": [2.92, 1.14, 8.83], "Al3": [5.49, 3.4, 0.52], "Al4": [5.31, 6.59, 3.25], "Al5": [2.24, 4.52, 8.93], "Al6": [5.73, 9.26, 7.14], "Al7": [6.22, 8.2, 0.74], "Al8": [2.58, 7.55, 4.81], "Al9": [5.25, 9.54, 4.17], "Al10": [9.05, 7.23, 0.06], "Al11": [7.95, 2.32, 3.15], "Al12": [4.5, 2.11, 3.25], "Al13": [7.86, 7.38, 3.32], "Al14": [5.04, 6.18, 6.59], "Al15": [5.91, 1.43, 9.15], "Al16": [9.43, 2.27, 7.7], "Al17": [-0.6, 1.37, 5.15], "Al18": [4.65, 0.27, 1.13], "Al19": [2.67, 4.89, 3.55], "Al20": [5.08, 3.78, 8.22], "Al21": [10.55, 3.86, 3.59], "Al22": [0.62, 2.43, 10.45], "Al23": [8.09, 4.91, 1.52], "Al24": [1.06, 1.83, 2.57], "Al25": [8.66, 4.99, 9.36], "Al26": [5.43, 4.01, 4.84], "Al27": [6.66, 6.83, 8.88], "Al28": [0.74, 5.28, 6.14], "Hf29": [8.53, -0.19, 9.1], "Hf30": [2.9, 3.01, 6.3], "Hf31": [6.69, 1.67, 5.87], "Hf32": [3.79, 6.57, 0.07], "Hf33": [2.6, 7.97, 8.03], "Hf34": [10.46, 7.96, 4.89], "Hf35": [9.47, 9.7, 1.72], "Hf36": [1.23, 9.52, 10.48], "Hf37": [2.37, 10.08, 3.18], "Hf38": [0.43, 5.35, 0.76], "Hf39": [8.85, 2.06, 0.38], "Hf40": [9.8, 7.6, 8.19], "Hf41": [8.47, 5.2, 6.17], "O42": [7.37, 1.32, 10.04], "O43": [5.61, 3.12, 9.79], "O44": [8.56, 1.0, 2.12], "O45": [9.34, 3.96, -0.15], "O46": [6.26, 10.12, 8.63], "O47": [1.96, 6.53, 0.77], "O48": [9.52, 6.05, 1.44], "O49": [4.96, 7.33, 1.59], "O50": [9.13, 8.64, 3.42], "O51": [10.24, 9.81, 8.72], "O52": [1.07, 6.51, 4.94], "O53": [5.51, 7.72, 10.0], "O54": [2.69, 1.59, 3.19], "O55": [4.2, 3.96, 3.42], "O56": [10.38, 6.22, 6.79], "O57": [1.9, 4.11, 4.96], "O58": [4.45, 4.78, 0.48], "O59": [4.18, 9.16, 7.9], "O60": [0.35, -0.11, 5.1], "O61": [10.02, 4.21, 5.24], "O62": [8.95, 3.92, 7.9], "O63": [4.89, 0.15, 2.99], "O64": [1.16, 4.1, 10.24], "O65": [5.64, 5.45, 8.22], "O66": [8.44, 1.53, 4.71], "O67": [5.61, 9.82, 0.44], "O68": [3.46, 6.46, 3.61], "O69": [-0.24, 8.7, 0.62], "O70": [7.01, 5.95, 2.56], "O71": [1.09, 4.65, 2.64], "O72": [3.33, 3.12, 8.55], "O73": [2.4, 1.25, 7.08], "O74": [1.44, 8.68, 6.45], "O75": [8.18, 8.29, 9.41], "O76": [8.15, 6.2, 7.97], "O77": [7.16, 3.35, 1.19], "O78": [6.3, 2.51, 3.73], "O79": [7.91, 8.2, 1.21], "O80": [7.03, 3.76, 5.82], "O81": [9.57, 8.8, 6.56], "O82": [0.73, 0.12, 2.37], "O83": [0.29, 2.5, 1.15], "O84": [4.73, 2.02, 1.36], "O85": [9.45, 0.06, -0.01], "O86": [5.92, 10.25, 5.67], "O87": [3.42, 6.95, 6.39], "O88": [2.99, 6.09, 9.05], "O89": [5.65, 2.14, 7.56], "O90": [9.93, 6.18, 9.88], "O91": [-0.16, 1.77, 6.82], "O92": [1.49, 4.33, 7.38], "O93": [4.53, 2.18, 5.2], "O94": [6.24, 8.18, 3.67], "O95": [9.89, 1.83, 9.33], "O96": [4.4, 0.63, 9.7], "O97": [8.98, 3.76, 2.75], "O98": [2.82, 10.04, 1.22], "O99": [1.99, 10.06, 8.61], "O100": [8.11, 1.12, 7.39], "O101": [6.15, 7.59, 7.14], "O102": [7.46, 5.95, 10.43], "O103": [1.76, 1.18, 10.21], "O104": [3.13, 8.56, 10.18], "O105": [1.31, 8.53, 3.74], "O106": [0.9, 7.92, 9.18], "O107": [0.13, 2.37, 3.92], "O108": [3.63, 9.02, 4.52], "O109": [5.69, 5.81, 4.9], "O110": [8.69, 6.62, 4.74], "O111": [4.43, 4.34, 6.48], "Ti112": [0.55, 10.45, 7.16]}}, "gap_in_hse06_ev": 5.89, "gap_in_r2scan_ev": 4.81, "levels": [{"charges": "+1/0", "above_valence_edge_in_hse06_ev": 1.65, "below_conduction_edge_in_hse06_ev": 4.24, "above_valence_edge_in_r2scan_ev": 0.86, "notes_on_hse06": ["Here a carrier lies mainly on the film's atoms beyond the defect's first neighbours at charge +1, in a trap that the film has anyway or that the defect made."]}, {"charges": "0/−1", "above_valence_edge_in_hse06_ev": 3.94, "below_conduction_edge_in_hse06_ev": 1.94, "above_valence_edge_in_r2scan_ev": 3.44}, {"charges": "−1/−2", "above_valence_edge_in_hse06_ev": 5.51, "below_conduction_edge_in_hse06_ev": 0.38, "above_valence_edge_in_r2scan_ev": 4.63}], "vertical_levels": [{"from_charge": "0", "to_charge": "−1", "above_valence_edge_in_hse06_ev": 5.35, "below_conduction_edge_in_hse06_ev": 0.54}, {"from_charge": "−1", "to_charge": "0", "above_valence_edge_in_hse06_ev": 2.72, "below_conduction_edge_in_hse06_ev": 3.17}, {"from_charge": "−1", "to_charge": "−2", "above_valence_edge_in_hse06_ev": 6.55, "below_conduction_edge_in_hse06_ev": -0.67, "notes_on_hse06": ["Here it lies within the conduction band."]}, {"from_charge": "−2", "to_charge": "−1", "above_valence_edge_in_hse06_ev": 4.38, "below_conduction_edge_in_hse06_ev": 1.5}], "u_by_charge_in_hse06_ev": {"−1": 1.56}, "states_in_hse06": [{"charge": "+1", "unpaired_electrons": 1, "carriers": "some trapped elsewhere in the film", "lowest_of_the_charges_tried_at_fermi_levels": "below 1.65 eV", "formation_energy_in_r2scan_ev": 0.62, "correction_included_in_hse06_ev": -0.06, "bonds_of_the_added_Ti": "O at 1.87, O at 1.92, O at 1.95, O at 1.97, O at 1.98, O at 2.11 Å", "atoms_with_most_spin": [{"atom": "O81", "spin": 0.85, "from_the_added_atom_angstrom": 3.1, "bonds": "Hf at 2.15, Hf at 2.17 Å"}], "unpaired_electrons_tried_in_either_method": [1], "starts": {"HSE06": 3, "r²SCAN": 9}, "largest_force_ev_per_angstrom": 0.02, "relaxed_positions_of_atoms_that_moved_over_0.15_angstrom": {"Hf36": [1.31, 9.51, 10.62], "O51": [9.99, 9.83, 8.11], "O60": [0.12, -0.2, 5.4], "O74": [1.05, 8.73, 6.76], "O81": [8.94, 8.47, 6.4], "O99": [1.83, 10.11, 8.69], "O105": [1.36, 8.64, 3.93], "O106": [0.85, 8.01, 9.32], "Ti112": [0.64, 10.58, 7.18]}}, {"charge": "0", "unpaired_electrons": 0, "lowest_of_the_charges_tried_at_fermi_levels": "above 1.65 eV and below 3.94 eV", "formation_energy_in_r2scan_ev": 1.48, "bonds_of_the_added_Ti": "O at 1.89, O at 1.92, O at 1.94, O at 1.98, O at 1.99, O at 2.14 Å", "unpaired_electrons_tried_in_either_method": [0], "starts": {"HSE06": 2, "r²SCAN": 7}, "largest_force_ev_per_angstrom": 0.032, "relaxed_positions_of_atoms_that_moved_over_0.15_angstrom": {"O51": [10.19, 9.92, 8.4], "O60": [0.22, -0.13, 5.38], "O74": [1.12, 8.75, 6.73], "O81": [9.13, 8.52, 6.47], "O105": [1.33, 8.63, 3.9], "Ti112": [0.64, 10.56, 7.21]}}, {"charge": "−1", "unpaired_electrons": 1, "carriers": "on or beside the defect", "lowest_of_the_charges_tried_at_fermi_levels": "above 3.94 eV and below 5.51 eV", "formation_energy_in_r2scan_ev": 4.91, "correction_included_in_hse06_ev": 0.32, "bonds_of_the_added_Ti": "O at 1.98, O at 2.04, O at 2.13, O at 2.14, O at 2.18, O at 2.21, O at 2.33 Å", "atoms_with_most_spin": [{"atom": "Ti112", "spin": 0.9}], "unpaired_electrons_tried_in_either_method": [1], "starts": {"HSE06": 1, "r²SCAN": 7}, "largest_force_ev_per_angstrom": 0.013}, {"charge": "−2", "unpaired_electrons": 2, "carriers": "on or beside the defect", "lowest_of_the_charges_tried_at_fermi_levels": "above 5.51 eV", "formation_energy_in_r2scan_ev": 9.55, "correction_included_in_hse06_ev": 0.91, "bonds_of_the_added_Ti": "O at 2.09, O at 2.11, O at 2.21, O at 2.26, O at 2.27, O at 2.29, O at 2.33 Å", "atoms_with_most_spin": [{"atom": "Ti112", "spin": 1.6}], "unpaired_electrons_tried_in_either_method": [0, 2], "starts": {"HSE06": 1, "r²SCAN": 10}, "largest_force_ev_per_angstrom": 0.016, "relaxed_positions_of_atoms_that_moved_over_0.15_angstrom": {"O51": [10.24, 9.71, 8.86], "O74": [1.48, 8.53, 6.37], "O91": [-0.07, 1.93, 6.79]}}]}